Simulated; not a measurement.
{"formula": "K2AgNbS4", "space_group": "Fddd", "property": "electric field gradients and quadrupole couplings", "method": {"name": "r²SCAN+rVV10", "program": "dft", "known_error": "In our tests on 74 crystals, 83 quadrupole couplings of various elements lay typically 10% from the measured ones, and within 25% four times in five, though small ones can be far off."}, "notes": ["The gradients are for atoms at rest. Vzz is the tensor's principal value of largest size. A coupling is the size of eQVzz/h, for the isotope's tabulated quadrupole moment Q (Stone, IAEA, INDC(NDS)-0833, 2021).", "The remaining notes are on the crystal's structure and ground state.", "A crystal with this formula and space group has been made, but this one began from another, predicted structure, and needn't have the same arrangement of atoms.", "r²SCAN+rVV10 puts Cu's and Ag's filled d levels too high, so such a compound's gap is typically 0.6 to 1.1 eV too narrow, and can close."], "caution": "Some of these results are doubtful; see the notes after them.", "structure": {"origin_choice": 2, "cell": {"a": 5.804, "b": 13.043, "c": 23.17}, "sites": [["K", "16g", 0.125, 0.125, 0.3035], ["Ag", "8a", 0.125, 0.125, 0.125], ["Nb", "8b", 0.125, 0.125, 0.625], ["S", "32h", 0.0962, 0.2694, 0.8181]], "relaxed_in": "r²SCAN+rVV10", "starting_structure": "a calculated one from the Alexandria database"}, "values": {"sites": {"K": {"Vzz_1e21_V_per_m2": 1.42, "asymmetry": 0.94, "isotope": "39K", "quadrupole_coupling_size_MHz": 2.07, "highest_NQR_line_MHz": 1.18}, "Ag": {"Vzz_1e21_V_per_m2": -5.73, "asymmetry": 0.3}, "Nb": {"Vzz_1e21_V_per_m2": -1.61, "asymmetry": 0.66, "Vzz_axis": "along a", "isotope": "93Nb", "quadrupole_coupling_size_MHz": 12.5, "highest_NQR_line_MHz": 2.01}, "S": {"Vzz_1e21_V_per_m2": 4.79, "asymmetry": 0.38, "isotope": "33S", "quadrupole_coupling_size_MHz": 8.04, "highest_NQR_line_MHz": 4.12}}}, "ground_state": {"method": "r²SCAN+rVV10", "program": "dft", "energy_above_hull_meV_per_atom": 37, "magnetic_order": "none"}, "notes_on_the_results": {"notes": ["By Löwdin's projections, Nb's d orbitals hold 3.99 electrons, and dxy + dx²−y² − (dxz + dyz)/2 − dz² is −0.05, with z along the axis of Vzz. These counts move charge from anions to cations, so they compare only between sites with like neighbours, and to about 0.03 electron. A positive imbalance makes Vzz more positive, but uneven p orbitals, which aren't counted, often outweigh it.", "Where the asymmetry is near 1, Vzz's sign and axis say little.", "The remaining notes are on the crystal's structure and ground state.", "The crystal lies 37 meV per atom above another structure of this formula, one from the Materials Project in space group Fddd too but with its atoms arranged differently."]}, "run_times": {"this_property": ["r²SCAN+rVV10 single point with electric field gradients (16 atoms, 120 k-points): 19 s on 16 vCPUs (Intel Xeon).", "r²SCAN+rVV10 single point (16 atoms, 120 k-points): 21 s on 16 vCPUs (Intel Xeon).", "Together these used 11 vCPU-minutes."]}}